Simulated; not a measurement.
{"molecule": "Ni(CO)2(CNMe)", "what": "The cross section and rate for the ionisation of dicarbonyl(methyl isocyanide)nickel by electrons, with its polarisability, in the gas", "formula": "C4H3NNiO2", "ligands": {"CO": "carbonyl", "CNMe": "methyl isocyanide"}, "about": "Each species is calculated as one molecule in vacuum, in its lowest form found. Molecules are chosen to fill series, and some have never been made.", "series": ["The ions of M(CO)2(CNMe), in the gas", "The ions of Ni(CO)2L (L neutral), in the gas", "The ions of Ni(CO)ₙ(CNMe), in the gas"], "method": {"structure": "The lowest form found of the neutral, a singlet, from starts that the learned potential OrbMol-v2 proposed. It was relaxed in ωB97X-D3(BJ), in PySCF.", "cross_section": "The binary-encounter-Bethe (BEB) model of Kim and Rudd (Phys. Rev. A 50, 3954), a formula with no fitted constant, on the binding and kinetic energies of Hartree–Fock orbitals from PySCF 2.15.1. Those are in def2-TZVP. The level with the largest share (72%) of the orbital that ωB97X-D3(BJ)'s ion lacks is moved to ωB97M-V's vertical ionisation energy, as is any that lies above that, and the others keep Hartree–Fock's energies, which are often too deep. The rates depend strongly on those levels, so they're rougher than the peak. It's the total over all the ions that a collision gives, but leaves out excitation followed by autoionisation. Orbitals of like energies are listed together. Atoms beyond Ne have that basis uncontracted, and SBKJC core potentials, after Huo and Kim (Chem. Phys. Lett. 319, 576). Ionisation from those cores is left out.", "on_G₀W₀'s_levels": "The same sum, on ωB97X-D3(BJ)'s orbitals in that basis, with their binding energies from PySCF's G₀W₀ (density-fitted, by analytic continuation), and with no level moved. Each estimates a band of the photoelectron spectrum, without spin–orbit coupling, though beyond about 20 eV a real band often breaks up into satellites. Levels that DFT puts deeper than 40 eV only keep DFT's energies, and are marked so. A level's make-up is Löwdin's, in the free atoms' orbitals.", "dipole_and_polarisability": "ωB97M-V without its VV10 term, in PySCF, with all electrons in x2c-TZVPPall and diffuse functions. The polarisability is the electronic part alone, from the dipole in small static fields."}, "checks_against_measurements": ["On 1 measured peak cross section of a transition metal's compound, BEB on Hartree–Fock's levels is off by 0.30 Å² (2.0%), but that is too few to judge. BEB on G₀W₀'s levels is off by 9.7%.", "The rates, and the cross sections away from the peak, aren't checked.", "On 23 measured first photoelectron bands of transition metals' compounds (mostly closed shells), G₀W₀ is off by a mean of 0.25 eV (2.6%) and at most 0.7 eV, which passes the limit of 5% that was set beforehand. Their deeper levels aren't checked.", "On 16 measured polarisabilities (of hydrides, halides, three metallocenes and OsO4), ωB97M-V is off by a mean of 0.31 Å³ (3.6%), which passes the limit of 6% that was set beforehand, as do its trends. It had no case like this one, so this counts as unchecked."], "doubts": ["Some of these results are doubtful; see the notes after them."], "vertical_ionisation_energy_eV": {"ωB97M-V": 7.12, "PBE0-D3(BJ)": 7.29, "r²SCAN-D4": 7.8, "B2GP-PLYP-D3(BJ)": 8.95, "CCSD(T)": 7.72}, "Hartree–Fock_orbitals_[binding_eV,kinetic_eV,electrons]": [[8.2, 142.0, 2], [9.5, 163.2, 2, "moved to the ionisation energy"], [10.7, 205.0, 2], [11.2, 209.2, 4], [13.8, 47.6, 2], [13.9, 40.7, 2], [15.6, 59.7, 2], [16.4, 72.1, 2], [16.6, 56.0, 6], [16.8, 54.6, 2], [17.6, 55.2, 2], [18.0, 29.1, 4], [20.7, 44.4, 2], [21.2, 69.2, 4], [28.5, 43.8, 2], [35.3, 58.5, 2], [40.3, 77.7, 4], [84.3, 125.6, 6], [130.1, 66.2, 2], [308.3, 436.1, 8], [425.1, 601.7, 2], [561.2, 794.4, 4]], "BEB_cross_section_Å²": {"8 eV": 0.0685, "10 eV": 0.36, "12 eV": 0.718, "15 eV": 1.43, "20 eV": 3.53, "30 eV": 7.86, "50 eV": 12.2, "70 eV": 13.9, "100 eV": 14.4, "200 eV": 12.8, "500 eV": 8.35, "1000 eV": 5.32}, "its_peak": {"eV": 100, "Å²": 14.4}, "BEB_rate_coefficient_for_Maxwellian_electrons_m³_per_s": {"kT = 2 eV": {"value": 4.3e-16, "with_the_methods'_highest_and_lowest_ionisation_energies": [2.2e-16, 4.3e-16]}, "kT = 3 eV": {"value": 2.6e-15, "with_the_methods'_highest_and_lowest_ionisation_energies": [1.7e-15, 2.6e-15]}, "kT = 5 eV": {"value": 1.5e-14, "with_the_methods'_highest_and_lowest_ionisation_energies": [1.2e-14, 1.5e-14]}, "kT = 10 eV": {"value": 8e-14, "with_the_methods'_highest_and_lowest_ionisation_energies": [7.3e-14, 8e-14]}}, "on_G₀W₀'s_levels": {"G₀W₀_levels_[binding_eV,kinetic_eV,electrons,make-up]": [[7.3, 163.6, 2, "63% Ni 3d"], [7.3, 209.6, 2, "88% Ni 3d"], [7.5, 157.6, 2, "61% Ni 3d"], [7.6, 209.6, 2, "89% Ni 3d"], [7.8, 207.1, 2, "89% Ni 3d"], [13.0, 41.8, 4, "42% C 2p, 40% N 2p"], [13.6, 68.7, 2, "38% C 2p, 36% C 2s"], [14.1, 73.5, 2, "33% C 2s, 26% C 2p"], [15.3, 55.6, 8, "67% O 2p, 29% C 2p"], [15.4, 54.1, 2, "29% C 2p, 27% O 2p"], [16.8, 29.8, 4, "51% C 2p, 23% H 1s"], [18.3, 72.0, 2, "56% O 2p, 20% O 2s"], [18.5, 64.2, 2, "40% O 2p, 22% C 2s"], [18.9, 45.8, 2, "30% C 2p, 20% N 2p"], [25.3, 45.7, 2, "40% C 2s, 36% N 2p"], [30.2, 58.9, 2, "50% N 2s, 25% C 2s"], [34.2, 78.9, 4, "58% O 2s"], [72.5, 125.4, 6, "99% Ni 3p", "DFT's"], [113.4, 66.0, 2, "97% Ni 3s", "DFT's"], [282.0, 435.4, 8, "99% C 1s", "DFT's"], [393.7, 601.1, 2, "99% N 1s", "DFT's"], [524.6, 793.7, 4, "100% O 1s", "DFT's"]], "BEB_cross_section_Å²": {"8 eV": 0.153, "10 eV": 0.808, "12 eV": 1.42, "15 eV": 2.52, "20 eV": 5.57, "30 eV": 10.6, "50 eV": 15.5, "70 eV": 17.1, "100 eV": 17.5, "200 eV": 15.3, "500 eV": 9.94, "1000 eV": 6.32}, "its_peak": {"eV": 94, "Å²": 17.5}, "BEB_rate_coefficient_for_Maxwellian_electrons_m³_per_s": {"kT = 2 eV": 8.5e-16, "kT = 3 eV": 4.6e-15, "kT = 5 eV": 2.3e-14, "kT = 10 eV": 1.1e-13}, "agreement": "Its first level, at 7.30 eV, is 2% above ωB97M-V's vertical ionisation energy without its spin–orbit shift. Its peak is 22% above that on Hartree–Fock's levels, and its rate at kT = 3 eV is 80% above theirs."}, "in_ωB97M-V": {"dipole_moment_D": 5.79, "mean_polarisability_Å³": 14.4}, "atoms_in_ωB97X-D3(BJ)_Å": "Ni 0.000 0.000 0.000; C 0.300 -0.300 -1.737; O 0.462 -0.485 -2.850; C -1.627 0.491 0.556; O -2.674 0.803 0.881; C 1.385 -0.199 1.231; N 2.249 -0.325 1.998; C 3.308 -0.481 2.933; H 2.937 -0.991 3.823; H 3.688 0.502 3.214; H 4.112 -1.066 2.486", "notes_on_the_results": {"doubts": ["ωB97M-V is 0.59 eV from CCSD(T) for the vertical ionisation energy, so the main value is unsure.", "CCSD(T) is unsure, since its triples move it by 0.98 eV for the vertical ionisation energy.", "The double hybrid lies 1.15 eV outside the other functionals' range for the vertical ionisation energy. Either side may be wrong, as where one determinant describes a species badly.", "In B2GP-PLYP-D3(BJ), Ni(CO)2(CNMe)⁺ at the neutral's structure slid away from the electronic state that it started in."]}, "run_times": ["ωB97X-D3(BJ) relaxations of a neutral species, with its vibrations, and its single points in four functionals and with spin–orbit coupling, and its ions at that structure, its Hartree–Fock orbitals and its dipole in small fields, in PySCF (11 atoms): 1,076 s on 8 vCPUs (Intel Xeon).", "ωB97X-D3(BJ) single points of a neutral and its cation, with the neutral's Hartree–Fock orbitals and G0W0 levels, in PySCF (11 atoms): 276 s on 8 vCPUs (AMD EPYC)."]}